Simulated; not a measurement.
{"formula": "CaMg(CO3)2", "space_group": "R-3", "property": "point defect", "of": {"defect": "Ca on Mg's site"}, "method": {"name": "DD-RSH-CAM supercell at one k-point, with the atoms held where r²SCAN left them after a search in PBEsol, and corrected for its size", "program": "VASP 6.6.1, with our DFT code for the band gap and the permittivities, and pydefect 0.10.1 for the correction", "known_error": "This sort of defect wasn't checked systematically, but donors' levels deeper than 0.1 eV were 0.4 eV from measured ones on average, and anion vacancies' 0.2 eV."}, "notes": ["Charges from +2 to −2 were calculated, in a supercell of 80 atoms whose images lie 9.6 Å apart. There, at one mean-value k-point, away from Γ, VASP relaxed 13 defect structures with PBEsol, and then, with r²SCAN, the best at each charge that the defect held. A relaxation stops, often at its first step in the second functional, once it is predicted to gain under 4 meV more in the first or 8 meV in the second, and that gain is counted. One that runs out of steps may have up to 50 meV left. The size correction (after Kumagai and Oba) uses a static permittivity of 6.4 to 8.0 by axis.", "An electron that might trap itself beside it wasn't sought. This Ca has its usual valence at a charge of 0, so at −2 the last electrons may be trapped on the host's atoms beside it. Only the nearest neighbours are listed, so longer bonds may be left out.", "In our tests on nine oxides of Zn, Cd or main-group metals, DD-RSH-CAM's gap was always wider than the measured one, by 0.7 eV on average. So this gap may be too wide, and levels may lie nearer one edge or both than is given.", "The remaining notes are on the crystal's structure and ground state.", "The gap in r²SCAN is typically 20 to 30% too narrow, by our tests."], "caution": "Some of these results are doubtful; see the notes after them.", "values": {"host_band_gap_eV": 10.23, "stable_charges": null, "transition_levels": [{"charges": "+1/0", "above_valence_band_eV": null, "below_conduction_band_eV": null}, {"charges": "0/-2", "above_valence_band_eV": null, "below_conduction_band_eV": null}]}, "structure": {"cell": {"a": 4.81, "c": 15.937}, "sites": [["Ca", "3a", 0, 0, 0], ["Mg", "3b", 0, 0, 0.5], ["C", "6c", 0, 0, 0.2427], ["O", "18f", 0.0342, 0.2826, 0.2437]], "relaxed_in": "r²SCAN", "starting_structure": "a measured one from the Crystallography Open Database"}, "ground_state": {"method": "r²SCAN", "program": "our DFT code", "energy_above_hull_meV_per_atom": 0, "magnetic_order": "none"}, "notes_on_the_results": {"notes": ["VASP then ran DD-RSH-CAM on five of the defect's structures and on the perfect cell, with the atoms held. Those are the states that were stable in r²SCAN or might become so, and the hybrid hasn't tested any other charge. The valence-band top is the perfect cell's highest level, moved by r²SCAN's step from its k-point to the true top, and the gap of 10.2 eV is DD-RSH-CAM's by our DFT code. DD-RSH-CAM's share of exact exchange falls from 100% at short range to 38% at long range, which is the inverse of the crystal's electronic permittivity, and is half way between at 0.3 Å.", "The study in r²SCAN has these doubts. At a charge of −2, but for the move of the conduction-band bottom to HSE06's, electrons are bound hardly more deeply than in the perfect crystal, if at all, and may lie on the host. So that charge isn't counted. A hole traps itself beside it by 1.13 eV, and in the perfect crystal by 1.05 eV, so the defect hardly binds it, and the energy and levels at a charge of +1 aren't counted. Whether a charge more negative than 0 is stable isn't known, since that turns on an energy that this method can't give. The hybrid ran only on its structures, so a level beside a charge of +1 and −2 isn't settled here either.", "As the Fermi level rises through the gap, the defect's charge seems to go from +1 to 0, then −2. (+1/0) isn't settled, and came out 1.69 eV above the valence-band top and 8.53 eV below the conduction-band bottom. (0/−2) isn't settled, and came out 8.48 eV above the valence-band top and 1.74 eV below the conduction-band bottom. It takes more than one electron at once, but there the charge −1 lies 0.08 eV higher, so near that a negative U isn't shown.", "Counting from the valence-band top, the study from r²SCAN's energies, in HSE06's gap of 7.2 eV, has (+1/0) at 1.13 eV; (0/−2) at 6.17 eV. That puts (+1/0) 6.08 eV and (0/−2) 1.04 eV below HSE06's conduction-band bottom. That study's energy at a charge of +1 isn't plain r²SCAN's, whose self-interaction tends to spread a carrier. The trapped hole's energy is taken from its orbital, as calculated in the same structure without that carrier. Not all of that study's levels are settled.", "At a charge of 0, it has 6 O at 2.29 Å, where Mg had 6 O at 2.08 Å. At a charge of +1, with one unpaired electron and 68% of the atoms' spin on one O, it has 6 O at 2.25 to 2.42 Å, where Mg had 6 O at 2.08 Å. At a charge of −2, it has 6 O at 2.20 to 2.38 Å and 1 C at 2.50 Å, where Mg had 6 O at 2.08 Å, and 2 O atoms have moved 0.6 to 0.7 Å off their sites.", "At a charge of +1, DD-RSH-CAM leaves a force of 3.6 eV/Å, net of any in the perfect cell, on an atom, so that state might gain up to some tenths of an eV by relaxing. With self-interaction taken out, the study in r²SCAN traps a hole 1.13 eV from the valence-band top, at a charge of +1. Methods can differ by half an eV or more on such a carrier, even on one structure."]}, "run_times": {"this_property": ["Our DFT code, r²SCAN DFPT permittivity and Born charges with their ground state (10 atoms, 98 k-points, further k-points of its own for the field's response): 5 s on 16 vCPUs (AMD EPYC).", "Our DFT code, RPA@r²SCAN dielectric matrix at one q-point with its ground state (10 atoms, 4 k-points, 955 empty bands, 150 eV screening cutoff): 6 s on 16 vCPUs (AMD EPYC).", "Our DFT code, DD-RSH-CAM single point (10 atoms, 4×4×4 k-mesh): 16 s on 16 vCPUs (AMD EPYC).", "Our DFT code, DD-RSH-CAM's screened stand-in single point with band energies (10 atoms, 4×4×4 k-mesh, bands at 3 k-points): 24 s on 16 vCPUs (AMD EPYC).", "Our DFT code, r²SCAN single point (10 atoms, 98 k-points): 5 s on 4 vCPUs (AMD EPYC).", "Our DFT code, HSE06 single point with band energies (10 atoms, 4×4×4 k-mesh, bands at 3 k-points): 19 s on 16 vCPUs (AMD EPYC).", "Our DFT code, r²SCAN single point with band energies (10 atoms, 196 k-points, bands at 4 k-points): 6 s on 4 vCPUs (AMD EPYC).", "Our DFT code, r²SCAN DFPT Γ-point phonons, permittivity and Born charges with their ground state (10 atoms, 98 k-points, further k-points of its own for the field's response): 12 s on 16 vCPUs (AMD EPYC).", "pydefect, finite-size charge corrections, 23 runs: 2 to 6 s each on 4 vCPUs, summing to 54 s.", "Its runs, timed or not, include those on the perfect crystal, and the semilocal search for the defect's structures."]}}